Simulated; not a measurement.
{"series": "Core levels of the products of the adsorption of the compounds MMe3 on bare CoSi₂(111), ending in a Si–Co–Si trilayer", "what_changes": "the central atom M", "about": "These values are gathered from the members' own records, and the series may have further members that aren't given here. A pair of members is compared in the methods that have both. The methods disagree on it if two put it in opposite orders, each by more than any stated margin, and it's otherwise too close to tell if one is within that margin. Signs are counted likewise. A percentage is null where the mean size is within the margin. Agreement between methods doesn't show that they're right.", "quantities": [{"quantity": "shift of the named atom's line from the free molecule's, in eV", "methods_and_checks": ["Plane-wave PAW DFT in VASP 6.6.1, as the difference of total energies with and without a core hole, corrected on a surface for the hole's periodic images. Each functional takes the same structure, which r²SCAN+rVV10 in our DFT code relaxed, mostly from a learned potential's proposal. Each element's binding energies are tied to one measured line, so the functionals' agreement on their size shows little, and it's their changes between members that test them. The runs have a frozen core, and on our test molecules r²SCAN's 2p shifts of Al, Si, P and S were on average 6 to 7% larger than all-electron PySCF's, by up to 0.6 eV, and some metals' were off by as large a share or more. A small shift whose initial- and final-state parts nearly cancel can be off by a larger one. A member with unlike atoms of an element gives the sort that its note names. Unless the quantity names an element, that atom can be of another element from one member to the next, as the one that binds comes first. Outside metals each face has its own zero, its vacuum level, so a change of binding energy between faces includes that of their potentials, and spectra wouldn't show it as it stands. Members can differ in their site and coverage, and their own records have the known errors."], "members": [{"member": "AlMe3", "note": "2p3/2 of Al in CH3Al, bonded to C, and to 3 Si and 3 Co of the surface; counted from free AlMe3's Al bonded to 3 C; its sort is unchecked against measurements", "r²SCAN": -1.45, "RPBE": -1.57, "PBEsol": -1.45}, {"member": "InMe3", "note": "3d5/2 of In in CH3In, bonded to C, and to 3 Si and 3 Co of the surface; counted from free InMe3's In bonded to 3 C; its sort is unchecked against measurements", "r²SCAN": -1.28, "RPBE": -1.39, "PBEsol": -1.32}], "agreement": {"margin": 0.1, "all methods": {"on_each_member's_sign": {"agree": 2, "disagree": 0}, "on_each_pair's_order": {"agree": 1, "disagree": 0}}, "RPBE against r²SCAN": {"on_each_member's_sign": {"agree": 2, "disagree": 0}, "on_each_pair's_order": {"agree": 1, "disagree": 0}, "mean_difference": -0.115, "mean_absolute_difference_as_percent_of_the_mean_size": 8.4, "mean_absolute_difference_in_changes_between_members_as_percent_of_their_mean_size": 5.9}, "PBEsol against r²SCAN": {"on_each_member's_sign": {"agree": 2, "disagree": 0}, "on_each_pair's_order": {"agree": 1, "disagree": 0}, "mean_difference": -0.02, "mean_absolute_difference_as_percent_of_the_mean_size": 1.5, "mean_absolute_difference_in_changes_between_members_as_percent_of_their_mean_size": 23.5}}}, {"quantity": "C 1s binding energy from the Fermi level, in eV", "methods_and_checks": ["Plane-wave PAW DFT in VASP 6.6.1, as the difference of total energies with and without a core hole, corrected on a surface for the hole's periodic images. Each functional takes the same structure, which r²SCAN+rVV10 in our DFT code relaxed, mostly from a learned potential's proposal. Each element's binding energies are tied to one measured line, so the functionals' agreement on their size shows little, and it's their changes between members that test them. The runs have a frozen core, and on our test molecules r²SCAN's 2p shifts of Al, Si, P and S were on average 6 to 7% larger than all-electron PySCF's, by up to 0.6 eV, and some metals' were off by as large a share or more. A small shift whose initial- and final-state parts nearly cancel can be off by a larger one. A member with unlike atoms of an element gives the sort that its note names. Unless the quantity names an element, that atom can be of another element from one member to the next, as the one that binds comes first. Outside metals each face has its own zero, its vacuum level, so a change of binding energy between faces includes that of their potentials, and spectra wouldn't show it as it stands. Members can differ in their site and coverage, and their own records have the known errors."], "members": [{"member": "AlMe3", "note": "1s of C in CH3, bonded to 3 H, and to Si of the surface; its sort is unchecked against measurements", "r²SCAN": 283.34, "RPBE": 283.42, "PBEsol": 283.45}, {"member": "InMe3", "note": "1s of C in CH3, bonded to 3 H, and to Si and Co of the surface; its sort is unchecked against measurements", "r²SCAN": 283.87, "RPBE": 283.93, "PBEsol": 283.98}], "agreement": {"margin": 0.1, "all methods": {"on_each_member's_sign": {"agree": 2, "disagree": 0}, "on_each_pair's_order": {"agree": 1, "disagree": 0}}, "RPBE against r²SCAN": {"on_each_member's_sign": {"agree": 2, "disagree": 0}, "on_each_pair's_order": {"agree": 1, "disagree": 0}, "mean_difference": 0.07, "mean_absolute_difference_as_percent_of_the_mean_size": 0.0, "mean_absolute_difference_in_changes_between_members_as_percent_of_their_mean_size": 3.8}, "PBEsol against r²SCAN": {"on_each_member's_sign": {"agree": 2, "disagree": 0}, "on_each_pair's_order": {"agree": 1, "disagree": 0}, "mean_difference": 0.11, "mean_absolute_difference_as_percent_of_the_mean_size": 0.0, "mean_absolute_difference_in_changes_between_members_as_percent_of_their_mean_size": 0.0}}}, {"quantity": "shift from the substrate's own line, of a surface atom that the species has changed, in eV", "methods_and_checks": ["Plane-wave PAW DFT in VASP 6.6.1, as the difference of total energies with and without a core hole, corrected on a surface for the hole's periodic images. Each functional takes the same structure, which r²SCAN+rVV10 in our DFT code relaxed, mostly from a learned potential's proposal. Each element's binding energies are tied to one measured line, so the functionals' agreement on their size shows little, and it's their changes between members that test them. The runs have a frozen core, and on our test molecules r²SCAN's 2p shifts of Al, Si, P and S were on average 6 to 7% larger than all-electron PySCF's, by up to 0.6 eV, and some metals' were off by as large a share or more. A small shift whose initial- and final-state parts nearly cancel can be off by a larger one. A member with unlike atoms of an element gives the sort that its note names. Unless the quantity names an element, that atom can be of another element from one member to the next, as the one that binds comes first. Outside metals each face has its own zero, its vacuum level, so a change of binding energy between faces includes that of their potentials, and spectra wouldn't show it as it stands. Members can differ in their site and coverage, and their own records have the known errors."], "members": [{"member": "AlMe3", "note": "2p3/2 of surface Co bonded to 7 Si, and to Al of the species; its sort is unchecked against measurements", "r²SCAN": -0.32, "RPBE": -0.32, "PBEsol": -0.31}, {"member": "InMe3", "note": "2p3/2 of surface Co bonded to H and 7 Si, and to C of the species; its sort is unchecked against measurements", "r²SCAN": -0.15, "RPBE": -0.17, "PBEsol": -0.14}], "agreement": {"margin": 0.1, "all methods": {"on_each_member's_sign": {"agree": 2, "disagree": 0}, "on_each_pair's_order": {"agree": 1, "disagree": 0}}, "RPBE against r²SCAN": {"on_each_member's_sign": {"agree": 2, "disagree": 0}, "on_each_pair's_order": {"agree": 1, "disagree": 0}, "mean_difference": -0.01, "mean_absolute_difference_as_percent_of_the_mean_size": 4.3, "mean_absolute_difference_in_changes_between_members_as_percent_of_their_mean_size": 11.8}, "PBEsol against r²SCAN": {"on_each_member's_sign": {"agree": 2, "disagree": 0}, "on_each_pair's_order": {"agree": 1, "disagree": 0}, "mean_difference": 0.01, "mean_absolute_difference_as_percent_of_the_mean_size": 4.3, "mean_absolute_difference_in_changes_between_members_as_percent_of_their_mean_size": 0.0}}}]}